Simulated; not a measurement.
{"formula": "LiMnO4", "space_group": "Cmcm", "property": "band gap under pressure", "method": {"name": "r²SCAN, from cells of slightly less and more volume with the shape and atoms relaxed, at 0 K", "program": "dft", "known_error": "In our tests of r²SCAN on nine mostly stiff crystals without moments, the gap's dE/d ln V was on average 1.0 eV from the measured one and its dE/dP 7 meV per GPa, though a soft crystal's error per GPa can be many times that."}, "notes": ["The remaining notes are on the crystal's structure and ground state.", "The gap in r²SCAN is typically 20 to 30% too narrow, by our tests."], "caution": "Some of these results are doubtful; see the notes after them.", "values": {"gap_slope_with_pressure_meV_per_GPa": -32.7, "gap_slope_with_log_volume_eV": 0.97, "least_direct_gap_slope_with_log_volume_eV": 1.41, "hydrostatic_bulk_modulus_GPa": 29.8}, "structure": {"cell": {"a": 5.464, "b": 8.282, "c": 6.301}, "sites": [["Li", "4a", 0, 0, 0], ["Mn", "4c", 0, 0.3581, 0.25], ["O", "8f", 0, 0.2484, 0.0447], ["O", "8g", 0.2409, 0.4702, 0.25]], "relaxed_in": "r²SCAN", "starting_structure": "a measured one from the Crystallography Open Database"}, "ground_state": {"method": "r²SCAN", "program": "dft", "energy_above_hull_meV_per_atom": 146, "band_gap_eV": 1.68, "magnetic_order": "none"}, "notes_on_the_results": {"notes": ["With 2% less and more volume (steps of 0.02 in ln V), and the shape and atoms relaxed, the pressure changes by +0.63 and −0.56 GPa, which is a bulk modulus of 29.8 GPa. Each 1% of volume changes a by 0.11%, b by 0.30% and c by 0.59%.", "The r²SCAN gap changes by −19 meV when squeezed and by +20 meV when stretched, so dE/d ln V is 0.97 eV and dE/dP is −32.7 meV per GPa.", "The least direct gap changes by −28 meV when squeezed and by +28 meV when stretched, so its dE/d ln V is 1.41 eV and its dE/dP is −47.3 meV per GPa.", "A slope of under 1 eV in the volume is within the method's error, so even its sign is unsure."]}, "run_times": {"this_property": ["r²SCAN relaxation in a fixed cell, 6 runs (12 atoms, 288 k-points): from 6 s (1 step) to 10 s (5 steps) on 16 vCPUs (AMD EPYC), summing to 52 s.", "r²SCAN single point with band energies, 3 runs (12 atoms, 60 k-points, bands at 54 k-points): 10 s each on 4 vCPUs (AMD EPYC), summing to 30 s.", "Together these used 16 vCPU-minutes."]}}